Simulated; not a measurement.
{"material": "amorphous Ti₀.₆Be₀.₄O₁.₆ on GaN", "family": "amorphous insulators on GaN and silicon carbide", "design": {"channel": "GaN", "host": "Ti", "guest": "Be", "share": 0.4, "nitrogen": 0}, "what": "one periodic stack of amorphous Ti₀.₆Be₀.₄O₁.₆ and GaN(0001), with two interfaces", "formula": "Be18Ga120Ti27H18N120O81", "method": "Quenched from the melt with the learned potential PET-MAD, and partly relaxed in r²SCAN with the channel's inner planes held. The barriers use this stack's line-up, HSE06 edges for the channel, and dielectric-dependent PBE0 edges for the vibrating glass. The channel is two mirrored halves, whose backs are capped with hydrogen and face each other across a gap.", "check_against_measurements": {"summary": "Barriers for holes were compared with 18 photoemission values from three groups, mostly of simple oxides on GaN. A change of insulator within one group's values was 0.63 eV off, against 1.03 eV for predicting no change, but among the metal oxides alone it was hardly better than predicting no change. Barriers for electrons failed the same check (1.6 eV off, no better than no change), and oxynitrides, the interface's own dipole and the other properties are unchecked.", "properties": {"barrier for holes": {"bar": "missed, with an error in a change of 0.63 eV, where 0.5 was allowed and predicting no change gives 1.03", "least_change_taken_as_resolved": "0.65 eV"}}, "failed": {"barrier for electrons": "an error in a change of 1.63 eV, against a bar of 0.50 and 1.60 for predicting no change"}}, "known_limit": "Against 12 measured cases on GaN and SiC, ten of this method's conduction edges were within about 0.8 eV, as often high as low. MgO's was about 3 eV too low, and that of an oxide of Al and Ti 1.5 eV too high. So a change in the barrier for electrons between insulators was no better than predicting none.", "caveats": ["By our own rule, a cell is partly crystallised if its cations' strongest Bragg peak is over half a perfect crystal's. Glassy ones have 0.15 to 0.4 of it, and some lie between.", "The hybrid's gaps of these glasses can miss those of real films by about 2 eV either way. Silica's is 9.9 eV against a measured 8.9 (Afanas'ev and Stesmans, 2000), and MgO's barriers on GaN are 2.3 eV for holes and 0.1 for electrons, against a measured 1.2 and 2.8 (Supardan and colleagues, 2019)."], "against_photoemission": "This very pair wasn't compared. In the check's TiO₂ on GaN, the insulator's conduction edge over the channel's valence edge is 0.53 eV above one group's measured value, and the barrier for holes is 0.34 eV above one group's measured value. This design may miss by another amount.", "quench_ps": 14.4, "partly_crystallised": false, "strongest_bragg_peak_of_the_cations": 0.197, "barriers_ev": {"electrons": 0.463, "holes": 1.435}, "r2scan_gap_at_one_k_point_ev": 2.308, "largest_force_left_ev_angstrom": 0.066, "structure_from_learned_potential": {"lattice_angstrom": [[9.567, 5.524, 0.0], [-9.567, 5.524, 0.0], [0.0, 0.0, 45.182]], "sites_fractional": [["Ga", 0.9991, 0.5031, 0.6191], ["Ga", 0.1721, 0.8343, 0.6177], ["Ga", 0.0164, 0.0079, 0.6221], ["Ga", 0.1769, 0.3373, 0.6202], ["Ga", 0.326, 0.6612, 0.6205], ["Ga", 0.3435, 0.1722, 0.6198], ["Ga", 0.5053, 0.5065, 0.6215], ["Ga", 0.6685, 0.8374, 0.621], ["Ga", 0.5031, 0.0025, 0.6249], ["Ga", 0.6713, 0.3356, 0.6192], ["Ga", 0.8365, 0.6735, 0.6203], ["Ga", 0.8439, 0.1713, 0.6253], ["N", 0.1654, 0.666, 0.6048], ["N", 0.3412, 0.004, 0.6065], ["N", 0.1754, 0.1708, 0.6056], ["N", 0.3397, 0.5037, 0.6052], ["N", 0.4959, 0.8335, 0.6086], ["N", 0.5071, 0.3412, 0.6063], ["N", 0.6701, 0.6729, 0.6067], ["N", 0.8443, 0.0052, 0.6089], ["N", 0.6738, 0.165, 0.6086], ["N", 0.8341, 0.5055, 0.6058], ["N", 0.0045, 0.8377, 0.6066], ["N", 0.0055, 0.3353, 0.6081], ["Ga", 0.1668, 0.6662, 0.5625], ["Ga", 0.3356, 0.0012, 0.5635], ["Ga", 0.1676, 0.167, 0.5632], ["Ga", 0.3343, 0.5004, 0.5632], ["Ga", 0.4988, 0.8336, 0.5646], ["Ga", 0.5007, 0.3349, 0.5634], ["Ga", 0.6665, 0.6672, 0.5636], ["Ga", 0.8356, 0.0015, 0.5648], ["Ga", 0.6677, 0.1651, 0.5647], ["Ga", 0.8332, 0.5009, 0.563], ["Ga", 0.0002, 0.8343, 0.5634], ["Ga", 0.0003, 0.3325, 0.5643], ["N", 0.0, 0.5, 0.5493], ["N", 0.1667, 0.8333, 0.5493], ["N", 0.0, 0.0, 0.5493], ["N", 0.1667, 0.3333, 0.5493], ["N", 0.3333, 0.6667, 0.5493], ["N", 0.3333, 0.1667, 0.5493], ["N", 0.5, 0.5, 0.5493], ["N", 0.6667, 0.8333, 0.5493], ["N", 0.5, 0.0, 0.5493], ["N", 0.6667, 0.3333, 0.5493], ["N", 0.8333, 0.6667, 0.5493], ["N", 0.8333, 0.1667, 0.5493], ["Ga", 0.0, 0.5, 0.506], ["Ga", 0.1667, 0.8333, 0.506], ["Ga", 0.0, 0.0, 0.506], ["Ga", 0.1667, 0.3333, 0.506], ["Ga", 0.3333, 0.6667, 0.506], ["Ga", 0.3333, 0.1667, 0.506], ["Ga", 0.5, 0.5, 0.506], ["Ga", 0.6667, 0.8333, 0.506], ["Ga", 0.5, 0.0, 0.506], ["Ga", 0.6667, 0.3333, 0.506], ["Ga", 0.8333, 0.6667, 0.506], ["Ga", 0.8333, 0.1667, 0.506], ["N", 0.1667, 0.6667, 0.4919], ["N", 0.3333, 1.0, 0.4919], ["N", 0.1667, 0.1667, 0.4919], ["N", 0.3333, 0.5, 0.4919], ["N", 0.5, 0.8333, 0.4919], ["N", 0.5, 0.3333, 0.4919], ["N", 0.6667, 0.6667, 0.4919], ["N", 0.8333, 1.0, 0.4919], ["N", 0.6667, 0.1667, 0.4919], ["N", 0.8333, 0.5, 0.4919], ["N", 0.0, 0.8333, 0.4919], ["N", 1.0, 0.3333, 0.4919], ["Ga", 0.1667, 0.6667, 0.4485], ["Ga", 0.3333, 1.0, 0.4485], ["Ga", 0.1667, 0.1667, 0.4485], ["Ga", 0.3333, 0.5, 0.4485], ["Ga", 0.5, 0.8333, 0.4485], ["Ga", 0.5, 0.3333, 0.4485], ["Ga", 0.6667, 0.6667, 0.4485], ["Ga", 0.8333, 1.0, 0.4485], ["Ga", 0.6667, 0.1667, 0.4485], ["Ga", 0.8333, 0.5, 0.4485], ["Ga", 0.0, 0.8333, 0.4485], ["Ga", 1.0, 0.3333, 0.4485], ["N", 0.0, 0.5, 0.4344], ["N", 0.1667, 0.8333, 0.4344], ["N", 0.0, 0.0, 0.4344], ["N", 0.1667, 0.3333, 0.4344], ["N", 0.3333, 0.6667, 0.4344], ["N", 0.3333, 0.1667, 0.4344], ["N", 0.5, 0.5, 0.4344], ["N", 0.6667, 0.8333, 0.4344], ["N", 0.5, 0.0, 0.4344], ["N", 0.6667, 0.3333, 0.4344], ["N", 0.8333, 0.6667, 0.4344], ["N", 0.8333, 0.1667, 0.4344], ["Ga", 0.0, 0.5, 0.3911], ["Ga", 0.1667, 0.8333, 0.3911], ["Ga", 0.0, 0.0, 0.3911], ["Ga", 0.1667, 0.3333, 0.3911], ["Ga", 0.3333, 0.6667, 0.3911], ["Ga", 0.3333, 0.1667, 0.3911], ["Ga", 0.5, 0.5, 0.3911], ["Ga", 0.6667, 0.8333, 0.3911], ["Ga", 0.5, 0.0, 0.3911], ["Ga", 0.6667, 0.3333, 0.3911], ["Ga", 0.8333, 0.6667, 0.3911], ["Ga", 0.8333, 0.1667, 0.3911], ["N", 0.1667, 0.6667, 0.3769], ["N", 0.3333, 1.0, 0.3769], ["N", 0.1667, 0.1667, 0.3769], ["N", 0.3333, 0.5, 0.3769], ["N", 0.5, 0.8333, 0.3769], ["N", 0.5, 0.3333, 0.3769], ["N", 0.6667, 0.6667, 0.3769], ["N", 0.8333, 1.0, 0.3769], ["N", 0.6667, 0.1667, 0.3769], ["N", 0.8333, 0.5, 0.3769], ["N", 0.0, 0.8333, 0.3769], ["N", 1.0, 0.3333, 0.3769], ["H", 0.3333, 1.0, 0.3543], ["H", 0.1667, 0.1667, 0.3543], ["H", 0.3333, 0.5, 0.3543], ["H", 0.5, 0.8333, 0.3543], ["H", 0.6667, 0.6667, 0.3543], ["H", 0.6667, 0.1667, 0.3543], ["H", 0.8333, 0.5, 0.3543], ["H", 0.0, 0.8333, 0.3543], ["H", 1.0, 0.3333, 0.3543], ["Ga", 0.993, 0.4922, 0.0016], ["Ga", 0.1598, 0.8267, 0.9995], ["Ga", 0.9968, 0.9977, 0.001], ["Ga", 0.1592, 0.3277, 0.0005], ["Ga", 0.3224, 0.6565, 0.9979], ["Ga", 0.3265, 0.1647, 0.9983], ["Ga", 0.4925, 0.5023, 0.0009], ["Ga", 0.6604, 0.8265, 0.0001], ["Ga", 0.4943, 0.9955, 0.9993], ["Ga", 0.6615, 0.3288, 0.9994], ["Ga", 0.8146, 0.6507, 0.9975], ["Ga", 0.8259, 0.1635, 0.0031], ["N", 0.1599, 0.6612, 0.0143], ["N", 0.3268, 0.9971, 0.013], ["N", 0.1621, 0.1629, 0.015], ["N", 0.3233, 0.4945, 0.0149], ["N", 0.4906, 0.8252, 0.0123], ["N", 0.4956, 0.3324, 0.0125], ["N", 0.6614, 0.6644, 0.0154], ["N", 0.828, 0.996, 0.0147], ["N", 0.6582, 0.1616, 0.0153], ["N", 0.8274, 0.4941, 0.0142], ["N", 0.9881, 0.8237, 0.0117], ["N", 0.9945, 0.3271, 0.0159], ["Ga", 0.1665, 0.6661, 0.0572], ["Ga", 0.3326, 0.0001, 0.0566], ["Ga", 0.1667, 0.1667, 0.0576], ["Ga", 0.332, 0.4997, 0.0575], ["Ga", 0.4985, 0.8319, 0.0565], ["Ga", 0.4995, 0.3332, 0.0566], ["Ga", 0.6669, 0.6668, 0.0577], ["Ga", 0.8329, 0.9994, 0.0577], ["Ga", 0.6653, 0.1662, 0.0579], ["Ga", 0.8326, 0.4995, 0.0572], ["Ga", 0.9979, 0.8313, 0.0564], ["Ga", 0.0001, 0.3328, 0.0583], ["N", 0.0, 0.5, 0.0716], ["N", 0.1667, 0.8333, 0.0716], ["N", 0.0, 0.0, 0.0716], ["N", 0.1667, 0.3333, 0.0716], ["N", 0.3333, 0.6667, 0.0716], ["N", 0.3333, 0.1667, 0.0716], ["N", 0.5, 0.5, 0.0716], ["N", 0.6667, 0.8333, 0.0716], ["N", 0.5, 0.0, 0.0716], ["N", 0.6667, 0.3333, 0.0716], ["N", 0.8333, 0.6667, 0.0716], ["N", 0.8333, 0.1667, 0.0716], ["Ga", 0.0, 0.5, 0.115], ["Ga", 0.1667, 0.8333, 0.115], ["Ga", 0.0, 0.0, 0.115], ["Ga", 0.1667, 0.3333, 0.115], ["Ga", 0.3333, 0.6667, 0.115], ["Ga", 0.3333, 0.1667, 0.115], ["Ga", 0.5, 0.5, 0.115], ["Ga", 0.6667, 0.8333, 0.115], ["Ga", 0.5, 0.0, 0.115], ["Ga", 0.6667, 0.3333, 0.115], ["Ga", 0.8333, 0.6667, 0.115], ["Ga", 0.8333, 0.1667, 0.115], ["N", 0.1667, 0.6667, 0.1291], ["N", 0.3333, 1.0, 0.1291], ["N", 0.1667, 0.1667, 0.1291], ["N", 0.3333, 0.5, 0.1291], ["N", 0.5, 0.8333, 0.1291], ["N", 0.5, 0.3333, 0.1291], ["N", 0.6667, 0.6667, 0.1291], ["N", 0.8333, 1.0, 0.1291], ["N", 0.6667, 0.1667, 0.1291], ["N", 0.8333, 0.5, 0.1291], ["N", 0.0, 0.8333, 0.1291], ["N", 1.0, 0.3333, 0.1291], ["Ga", 0.1667, 0.6667, 0.1724], ["Ga", 0.3333, 1.0, 0.1724], ["Ga", 0.1667, 0.1667, 0.1724], ["Ga", 0.3333, 0.5, 0.1724], ["Ga", 0.5, 0.8333, 0.1724], ["Ga", 0.5, 0.3333, 0.1724], ["Ga", 0.6667, 0.6667, 0.1724], ["Ga", 0.8333, 1.0, 0.1724], ["Ga", 0.6667, 0.1667, 0.1724], ["Ga", 0.8333, 0.5, 0.1724], ["Ga", 0.0, 0.8333, 0.1724], ["Ga", 1.0, 0.3333, 0.1724], ["N", 0.0, 0.5, 0.1866], ["N", 0.1667, 0.8333, 0.1866], ["N", 0.0, 0.0, 0.1866], ["N", 0.1667, 0.3333, 0.1866], ["N", 0.3333, 0.6667, 0.1866], ["N", 0.3333, 0.1667, 0.1866], ["N", 0.5, 0.5, 0.1866], ["N", 0.6667, 0.8333, 0.1866], ["N", 0.5, 0.0, 0.1866], ["N", 0.6667, 0.3333, 0.1866], ["N", 0.8333, 0.6667, 0.1866], ["N", 0.8333, 0.1667, 0.1866], ["Ga", 0.0, 0.5, 0.2299], ["Ga", 0.1667, 0.8333, 0.2299], ["Ga", 0.0, 0.0, 0.2299], ["Ga", 0.1667, 0.3333, 0.2299], ["Ga", 0.3333, 0.6667, 0.2299], ["Ga", 0.3333, 0.1667, 0.2299], ["Ga", 0.5, 0.5, 0.2299], ["Ga", 0.6667, 0.8333, 0.2299], ["Ga", 0.5, 0.0, 0.2299], ["Ga", 0.6667, 0.3333, 0.2299], ["Ga", 0.8333, 0.6667, 0.2299], ["Ga", 0.8333, 0.1667, 0.2299], ["N", 0.1667, 0.6667, 0.2441], ["N", 0.3333, 1.0, 0.2441], ["N", 0.1667, 0.1667, 0.2441], ["N", 0.3333, 0.5, 0.2441], ["N", 0.5, 0.8333, 0.2441], ["N", 0.5, 0.3333, 0.2441], ["N", 0.6667, 0.6667, 0.2441], ["N", 0.8333, 1.0, 0.2441], ["N", 0.6667, 0.1667, 0.2441], ["N", 0.8333, 0.5, 0.2441], ["N", 0.0, 0.8333, 0.2441], ["N", 1.0, 0.3333, 0.2441], ["H", 0.3333, 1.0, 0.2667], ["H", 0.1667, 0.1667, 0.2667], ["H", 0.3333, 0.5, 0.2667], ["H", 0.5, 0.8333, 0.2667], ["H", 0.6667, 0.6667, 0.2667], ["H", 0.6667, 0.1667, 0.2667], ["H", 0.8333, 0.5, 0.2667], ["H", 0.0, 0.8333, 0.2667], ["H", 1.0, 0.3333, 0.2667], ["O", 0.6362, 0.6417, 0.7773], ["O", 0.1455, 0.0332, 0.8589], ["Be", 0.3534, 0.2115, 0.9259], ["O", 0.3816, 0.7935, 0.7152], ["Ti", 0.3397, 0.0866, 0.8264], ["O", 0.2901, 0.8476, 0.899], ["O", 0.3921, 0.2704, 0.8267], ["Be", 0.8269, 0.3115, 0.9495], ["O", 0.8934, 0.8394, 0.8669], ["O", 0.6574, 0.0089, 0.7133], ["Ti", 0.103, 0.3591, 0.8608], ["O", 0.2587, 0.5874, 0.6578], ["O", 0.9359, 0.3729, 0.8691], ["Ti", 0.1283, 0.7681, 0.9218], ["Ti", 0.8189, 0.7737, 0.7907], ["Be", 0.4005, 0.6645, 0.7216], ["O", 0.8327, 0.6957, 0.6608], ["O", 0.7627, 0.5087, 0.7592], ["O", 0.539, 0.2053, 0.709], ["Be", 0.5188, 0.5534, 0.6948], ["O", 0.8746, 0.1702, 0.6674], ["Be", 0.4259, 0.0102, 0.8906], ["O", 0.8342, 0.8808, 0.7036], ["O", 0.3705, 0.9927, 0.8568], ["O", 0.8474, 0.5393, 0.8748], ["O", 0.4441, 0.6816, 0.754], ["O", 0.1323, 0.5116, 0.8357], ["Ti", 0.3768, 0.2003, 0.731], ["O", 0.5157, 0.3693, 0.7442], ["O", 0.3784, 0.5172, 0.8042], ["O", 0.0057, 0.0423, 0.9599], ["O", 0.2949, 0.1789, 0.959], ["O", 0.0296, 0.8178, 0.7099], ["O", 0.8234, 0.2965, 0.7164], ["Ti", 0.7044, 0.3644, 0.7286], ["O", 0.9808, 0.1987, 0.7248], ["O", 0.4808, 0.0069, 0.7514], ["O", 0.2494, 0.0992, 0.7584], ["O", 0.6054, 0.5637, 0.8468], ["O", 0.1634, 0.4064, 0.9029], ["Ti", 0.1708, 0.4625, 0.7923], ["O", 0.6428, 0.6075, 0.7164], ["Be", 0.3292, 0.4975, 0.6691], ["Be", 0.9381, 0.2793, 0.6969], ["O", 0.3729, 0.1872, 0.6606], ["O", 0.9988, 0.3915, 0.7702], ["O", 0.4866, 0.5641, 0.9629], ["Be", 0.484, 0.6151, 0.7796], ["O", 0.1034, 0.7487, 0.851], ["Ti", 0.971, 0.5341, 0.8431], ["O", 0.732, 0.5677, 0.9612], ["Be", 0.9003, 0.4502, 0.8975], ["O", 0.4969, 0.8798, 0.7949], ["Ti", 0.8281, 0.7099, 0.6995], ["Ti", 0.7739, 0.989, 0.6878], ["O", 0.6794, 0.6477, 0.9046], ["Be", 0.2814, 0.3491, 0.9006], ["Ti", 0.5858, 0.5339, 0.9367], ["Ti", 0.0347, 0.8641, 0.836], ["O", 0.8648, 0.4558, 0.813], ["O", 0.7025, 0.8513, 0.9601], ["Be", 0.2492, 0.8444, 0.8659], ["O", 0.8486, 0.0319, 0.9065], ["Be", 0.8206, 0.4465, 0.6733], ["O", 0.8904, 0.9432, 0.8129], ["Ti", 0.1294, 0.4703, 0.9395], ["O", 0.8056, 0.5114, 0.7026], ["Be", 0.1133, 0.5244, 0.6734], ["Ti", 0.0397, 0.0137, 0.8908], ["Ti", 0.1317, 0.9107, 0.7479], ["Ti", 0.7943, 0.1505, 0.8835], ["Ti", 0.1794, 0.3465, 0.721], ["O", 0.5032, 0.0068, 0.9587], ["O", 0.2237, 0.3931, 0.7577], ["O", 0.2914, 0.0022, 0.7113], ["Ti", 0.1581, 0.9331, 0.6818], ["O", 0.2937, 0.3883, 0.8642], ["O", 0.7162, 0.2696, 0.7664], ["O", 0.6624, 0.8779, 0.66], ["O", 0.2621, 0.2401, 0.7073], ["Ti", 0.5827, 0.142, 0.9326], ["O", 0.0546, 0.8815, 0.9113], ["Be", 0.7875, 0.4216, 0.7829], ["O", 0.2311, 0.638, 0.7852], ["O", 0.9681, 0.434, 0.9621], ["Ti", 0.8743, 0.2388, 0.7534], ["O", 0.794, 0.104, 0.7853], ["O", 0.1462, 0.3202, 0.959], ["O", 0.9463, 0.8327, 0.763], ["O", 0.6752, 0.3324, 0.6599], ["O", 0.3663, 0.5277, 0.705], ["O", 0.0624, 0.2739, 0.8162], ["O", 0.0425, 0.5733, 0.9137], ["O", 0.6033, 0.0556, 0.8968], ["Ti", 0.4273, 0.4419, 0.8355], ["O", 0.1769, 0.9552, 0.8085], ["Be", 0.2471, 0.2132, 0.6714], ["O", 0.9712, 0.4974, 0.6597], ["Ti", 0.4831, 0.9829, 0.7077], ["O", 0.7499, 0.1043, 0.8448], ["O", 0.4291, 0.377, 0.9168], ["O", 0.2264, 0.335, 0.6592], ["O", 0.4328, 0.1326, 0.913], ["O", 0.8046, 0.295, 0.914], ["Ti", 0.3694, 0.7983, 0.7647], ["Be", 0.1558, 0.1818, 0.9484], ["Be", 0.5253, 0.2021, 0.6725], ["O", 0.2062, 0.8151, 0.7583], ["O", 0.098, 0.0418, 0.6613], ["O", 0.8114, 0.1574, 0.9609], ["O", 0.2626, 0.6122, 0.9583], ["O", 0.8804, 0.7014, 0.819], ["O", 0.9824, 0.1631, 0.8648], ["O", 0.4979, 0.1244, 0.8064], ["Be", 0.6346, 0.5369, 0.7506], ["O", 0.1837, 0.8243, 0.6581], ["O", 0.1546, 0.8035, 0.9594], ["Ti", 0.8343, 0.0124, 0.9464], ["O", 0.6747, 0.296, 0.9591], ["Ti", 0.8965, 0.1105, 0.8221], ["Ti", 0.7608, 0.6494, 0.8709], ["Ti", 0.5916, 0.0657, 0.785], ["O", 0.5024, 0.0397, 0.6659], ["O", 0.4913, 0.5375, 0.661], ["O", 0.1824, 0.1778, 0.9117], ["O", 0.0883, 0.4225, 0.6988]]}, "structure_after_r2scan": {"lattice_angstrom": [[9.567, 5.524, 0.0], [-9.567, 5.524, 0.0], [0.0, 0.0, 45.182]], "sites_fractional": [["Ga", 0.0001, 0.5034, 0.6192], ["Ga", 0.1735, 0.8346, 0.6179], ["Ga", 0.018, 0.0085, 0.6221], ["Ga", 0.178, 0.3375, 0.6205], ["Ga", 0.3276, 0.6616, 0.6206], ["Ga", 0.3447, 0.1725, 0.6201], ["Ga", 0.5067, 0.5071, 0.6215], ["Ga", 0.6699, 0.838, 0.621], ["Ga", 0.5043, 0.0032, 0.6247], ["Ga", 0.6724, 0.3359, 0.6195], ["Ga", 0.8377, 0.6742, 0.6202], ["Ga", 0.8452, 0.1716, 0.6252], ["N", 0.1667, 0.6663, 0.605], ["N", 0.3424, 0.0045, 0.6067], ["N", 0.1771, 0.1716, 0.6058], ["N", 0.3408, 0.5038, 0.6054], ["N", 0.4976, 0.8342, 0.6087], ["N", 0.5082, 0.3412, 0.6065], ["N", 0.6715, 0.6735, 0.6067], ["N", 0.8455, 0.0059, 0.609], ["N", 0.6751, 0.1657, 0.6086], ["N", 0.8351, 0.5059, 0.606], ["N", 0.0064, 0.8385, 0.6067], ["N", 0.0067, 0.336, 0.6082], ["Ga", 0.1669, 0.6662, 0.5626], ["Ga", 0.3357, 0.0013, 0.5636], ["Ga", 0.1678, 0.1672, 0.5633], ["Ga", 0.3344, 0.5004, 0.5632], ["Ga", 0.4989, 0.8338, 0.5646], ["Ga", 0.5008, 0.335, 0.5635], ["Ga", 0.6666, 0.6672, 0.5636], ["Ga", 0.8358, 0.0017, 0.5648], ["Ga", 0.6678, 0.1653, 0.5647], ["Ga", 0.8333, 0.501, 0.5631], ["Ga", 0.0004, 0.8344, 0.5635], ["Ga", 0.0005, 0.3326, 0.5643], ["N", 0.0, 0.5, 0.5493], ["N", 0.1667, 0.8333, 0.5493], ["N", 0.0, 0.0, 0.5493], ["N", 0.1667, 0.3333, 0.5493], ["N", 0.3333, 0.6667, 0.5493], ["N", 0.3333, 0.1667, 0.5493], ["N", 0.5, 0.5, 0.5493], ["N", 0.6667, 0.8333, 0.5493], ["N", 0.5, 0.0, 0.5493], ["N", 0.6667, 0.3333, 0.5493], ["N", 0.8333, 0.6667, 0.5493], ["N", 0.8333, 0.1667, 0.5493], ["Ga", 0.0, 0.5, 0.506], ["Ga", 0.1667, 0.8333, 0.506], ["Ga", 0.0, 0.0, 0.506], ["Ga", 0.1667, 0.3333, 0.506], ["Ga", 0.3333, 0.6667, 0.506], ["Ga", 0.3333, 0.1667, 0.506], ["Ga", 0.5, 0.5, 0.506], ["Ga", 0.6667, 0.8333, 0.506], ["Ga", 0.5, 0.0, 0.506], ["Ga", 0.6667, 0.3333, 0.506], ["Ga", 0.8333, 0.6667, 0.506], ["Ga", 0.8333, 0.1667, 0.506], ["N", 0.1667, 0.6667, 0.4919], ["N", 0.3333, 1.0, 0.4919], ["N", 0.1667, 0.1667, 0.4919], ["N", 0.3333, 0.5, 0.4919], ["N", 0.5, 0.8333, 0.4919], ["N", 0.5, 0.3333, 0.4919], ["N", 0.6667, 0.6667, 0.4919], ["N", 0.8333, 1.0, 0.4919], ["N", 0.6667, 0.1667, 0.4919], ["N", 0.8333, 0.5, 0.4919], ["N", 0.0, 0.8333, 0.4919], ["N", 1.0, 0.3333, 0.4919], ["Ga", 0.1667, 0.6667, 0.4485], ["Ga", 0.3333, 1.0, 0.4485], ["Ga", 0.1667, 0.1667, 0.4485], ["Ga", 0.3333, 0.5, 0.4485], ["Ga", 0.5, 0.8333, 0.4485], ["Ga", 0.5, 0.3333, 0.4485], ["Ga", 0.6667, 0.6667, 0.4485], ["Ga", 0.8333, 1.0, 0.4485], ["Ga", 0.6667, 0.1667, 0.4485], ["Ga", 0.8333, 0.5, 0.4485], ["Ga", 0.0, 0.8333, 0.4485], ["Ga", 1.0, 0.3333, 0.4485], ["N", 0.0, 0.5, 0.4344], ["N", 0.1667, 0.8333, 0.4344], ["N", 0.0, 0.0, 0.4344], ["N", 0.1667, 0.3333, 0.4344], ["N", 0.3333, 0.6667, 0.4344], ["N", 0.3333, 0.1667, 0.4344], ["N", 0.5, 0.5, 0.4344], ["N", 0.6667, 0.8333, 0.4344], ["N", 0.5, 0.0, 0.4344], ["N", 0.6667, 0.3333, 0.4344], ["N", 0.8333, 0.6667, 0.4344], ["N", 0.8333, 0.1667, 0.4344], ["Ga", 0.0, 0.5, 0.3911], ["Ga", 0.1667, 0.8333, 0.3911], ["Ga", 0.0, 0.0, 0.3911], ["Ga", 0.1667, 0.3333, 0.3911], ["Ga", 0.3333, 0.6667, 0.3911], ["Ga", 0.3333, 0.1667, 0.3911], ["Ga", 0.5, 0.5, 0.3911], ["Ga", 0.6667, 0.8333, 0.3911], ["Ga", 0.5, 0.0, 0.3911], ["Ga", 0.6667, 0.3333, 0.3911], ["Ga", 0.8333, 0.6667, 0.3911], ["Ga", 0.8333, 0.1667, 0.3911], ["N", 0.1667, 0.6667, 0.3769], ["N", 0.3333, 1.0, 0.3769], ["N", 0.1667, 0.1667, 0.3769], ["N", 0.3333, 0.5, 0.3769], ["N", 0.5, 0.8333, 0.3769], ["N", 0.5, 0.3333, 0.3769], ["N", 0.6667, 0.6667, 0.3769], ["N", 0.8333, 1.0, 0.3769], ["N", 0.6667, 0.1667, 0.3769], ["N", 0.8333, 0.5, 0.3769], ["N", 0.0, 0.8333, 0.3769], ["N", 1.0, 0.3333, 0.3769], ["H", 0.3333, 1.0, 0.3543], ["H", 0.1667, 0.1667, 0.3543], ["H", 0.3333, 0.5, 0.3543], ["H", 0.5, 0.8333, 0.3543], ["H", 0.6667, 0.6667, 0.3543], ["H", 0.6667, 0.1667, 0.3543], ["H", 0.8333, 0.5, 0.3543], ["H", 0.0, 0.8333, 0.3543], ["H", 1.0, 0.3333, 0.3543], ["Ga", 0.9946, 0.4937, 0.0016], ["Ga", 0.1608, 0.8279, 0.9995], ["Ga", 0.9978, 0.9994, 0.0009], ["Ga", 0.1602, 0.3292, 0.0005], ["Ga", 0.3238, 0.6581, 0.998], ["Ga", 0.3271, 0.1661, 0.9983], ["Ga", 0.4937, 0.5039, 0.0008], ["Ga", 0.6619, 0.8281, 0.0001], ["Ga", 0.4951, 0.9969, 0.9997], ["Ga", 0.6633, 0.33, 0.9993], ["Ga", 0.8156, 0.6517, 0.9977], ["Ga", 0.827, 0.1648, 0.003], ["N", 0.1611, 0.6625, 0.0142], ["N", 0.3276, 0.9984, 0.013], ["N", 0.1632, 0.1644, 0.015], ["N", 0.3245, 0.4958, 0.0148], ["N", 0.4922, 0.8267, 0.0123], ["N", 0.497, 0.3338, 0.0123], ["N", 0.6626, 0.6657, 0.0153], ["N", 0.8293, 0.9975, 0.0147], ["N", 0.6594, 0.1627, 0.0153], ["N", 0.8288, 0.4952, 0.0142], ["N", 0.9893, 0.8252, 0.0116], ["N", 0.9955, 0.3282, 0.0158], ["Ga", 0.1665, 0.6662, 0.0572], ["Ga", 0.3326, 0.0002, 0.0567], ["Ga", 0.1667, 0.1669, 0.0576], ["Ga", 0.332, 0.4998, 0.0575], ["Ga", 0.4986, 0.832, 0.0566], ["Ga", 0.4996, 0.3333, 0.0565], ["Ga", 0.6669, 0.6669, 0.0577], ["Ga", 0.833, 0.9996, 0.0577], ["Ga", 0.6654, 0.1664, 0.0579], ["Ga", 0.8327, 0.4996, 0.0573], ["Ga", 0.9979, 0.8314, 0.0563], ["Ga", 0.0002, 0.3329, 0.0582], ["N", 0.0, 0.5, 0.0716], ["N", 0.1667, 0.8333, 0.0716], ["N", 0.0, 0.0, 0.0716], ["N", 0.1667, 0.3333, 0.0716], ["N", 0.3333, 0.6667, 0.0716], ["N", 0.3333, 0.1667, 0.0716], ["N", 0.5, 0.5, 0.0716], ["N", 0.6667, 0.8333, 0.0716], ["N", 0.5, 0.0, 0.0716], ["N", 0.6667, 0.3333, 0.0716], ["N", 0.8333, 0.6667, 0.0716], ["N", 0.8333, 0.1667, 0.0716], ["Ga", 0.0, 0.5, 0.115], ["Ga", 0.1667, 0.8333, 0.115], ["Ga", 0.0, 0.0, 0.115], ["Ga", 0.1667, 0.3333, 0.115], ["Ga", 0.3333, 0.6667, 0.115], ["Ga", 0.3333, 0.1667, 0.115], ["Ga", 0.5, 0.5, 0.115], ["Ga", 0.6667, 0.8333, 0.115], ["Ga", 0.5, 0.0, 0.115], ["Ga", 0.6667, 0.3333, 0.115], ["Ga", 0.8333, 0.6667, 0.115], ["Ga", 0.8333, 0.1667, 0.115], ["N", 0.1667, 0.6667, 0.1291], ["N", 0.3333, 1.0, 0.1291], ["N", 0.1667, 0.1667, 0.1291], ["N", 0.3333, 0.5, 0.1291], ["N", 0.5, 0.8333, 0.1291], ["N", 0.5, 0.3333, 0.1291], ["N", 0.6667, 0.6667, 0.1291], ["N", 0.8333, 1.0, 0.1291], ["N", 0.6667, 0.1667, 0.1291], ["N", 0.8333, 0.5, 0.1291], ["N", 0.0, 0.8333, 0.1291], ["N", 1.0, 0.3333, 0.1291], ["Ga", 0.1667, 0.6667, 0.1724], ["Ga", 0.3333, 1.0, 0.1724], ["Ga", 0.1667, 0.1667, 0.1724], ["Ga", 0.3333, 0.5, 0.1724], ["Ga", 0.5, 0.8333, 0.1724], ["Ga", 0.5, 0.3333, 0.1724], ["Ga", 0.6667, 0.6667, 0.1724], ["Ga", 0.8333, 1.0, 0.1724], ["Ga", 0.6667, 0.1667, 0.1724], ["Ga", 0.8333, 0.5, 0.1724], ["Ga", 0.0, 0.8333, 0.1724], ["Ga", 1.0, 0.3333, 0.1724], ["N", 0.0, 0.5, 0.1866], ["N", 0.1667, 0.8333, 0.1866], ["N", 0.0, 0.0, 0.1866], ["N", 0.1667, 0.3333, 0.1866], ["N", 0.3333, 0.6667, 0.1866], ["N", 0.3333, 0.1667, 0.1866], ["N", 0.5, 0.5, 0.1866], ["N", 0.6667, 0.8333, 0.1866], ["N", 0.5, 0.0, 0.1866], ["N", 0.6667, 0.3333, 0.1866], ["N", 0.8333, 0.6667, 0.1866], ["N", 0.8333, 0.1667, 0.1866], ["Ga", 0.0, 0.5, 0.2299], ["Ga", 0.1667, 0.8333, 0.2299], ["Ga", 0.0, 0.0, 0.2299], ["Ga", 0.1667, 0.3333, 0.2299], ["Ga", 0.3333, 0.6667, 0.2299], ["Ga", 0.3333, 0.1667, 0.2299], ["Ga", 0.5, 0.5, 0.2299], ["Ga", 0.6667, 0.8333, 0.2299], ["Ga", 0.5, 0.0, 0.2299], ["Ga", 0.6667, 0.3333, 0.2299], ["Ga", 0.8333, 0.6667, 0.2299], ["Ga", 0.8333, 0.1667, 0.2299], ["N", 0.1667, 0.6667, 0.2441], ["N", 0.3333, 1.0, 0.2441], ["N", 0.1667, 0.1667, 0.2441], ["N", 0.3333, 0.5, 0.2441], ["N", 0.5, 0.8333, 0.2441], ["N", 0.5, 0.3333, 0.2441], ["N", 0.6667, 0.6667, 0.2441], ["N", 0.8333, 1.0, 0.2441], ["N", 0.6667, 0.1667, 0.2441], ["N", 0.8333, 0.5, 0.2441], ["N", 0.0, 0.8333, 0.2441], ["N", 1.0, 0.3333, 0.2441], ["H", 0.3333, 1.0, 0.2667], ["H", 0.1667, 0.1667, 0.2667], ["H", 0.3333, 0.5, 0.2667], ["H", 0.5, 0.8333, 0.2667], ["H", 0.6667, 0.6667, 0.2667], ["H", 0.6667, 0.1667, 0.2667], ["H", 0.8333, 0.5, 0.2667], ["H", 0.0, 0.8333, 0.2667], ["H", 1.0, 0.3333, 0.2667], ["O", 0.6449, 0.6478, 0.777], ["O", 0.151, 0.0384, 0.8591], ["Be", 0.3592, 0.2168, 0.9263], ["O", 0.3853, 0.795, 0.7154], ["Ti", 0.3493, 0.0922, 0.8267], ["O", 0.2964, 0.8535, 0.8996], ["O", 0.4035, 0.277, 0.827], ["Be", 0.8319, 0.3157, 0.9492], ["O", 0.8986, 0.8437, 0.8668], ["O", 0.6617, 0.0067, 0.7133], ["Ti", 0.1108, 0.3659, 0.8604], ["O", 0.2617, 0.5882, 0.658], ["O", 0.9444, 0.381, 0.8689], ["Ti", 0.1324, 0.7723, 0.9217], ["Ti", 0.8279, 0.7816, 0.7901], ["Be", 0.404, 0.6659, 0.7217], ["O", 0.8371, 0.6962, 0.6609], ["O", 0.7694, 0.5129, 0.7592], ["O", 0.5428, 0.2053, 0.7092], ["Be", 0.5238, 0.5569, 0.6949], ["O", 0.8781, 0.1713, 0.6675], ["Be", 0.4312, 0.0153, 0.8912], ["O", 0.845, 0.886, 0.7034], ["O", 0.3773, 0.9985, 0.8574], ["O", 0.8532, 0.5451, 0.8751], ["O", 0.4506, 0.6838, 0.7539], ["O", 0.1387, 0.5172, 0.8353], ["Ti", 0.3826, 0.2032, 0.7307], ["O", 0.5237, 0.3753, 0.743], ["O", 0.3861, 0.52, 0.8039], ["O", 0.0073, 0.0458, 0.96], ["O", 0.2966, 0.1819, 0.959], ["O", 0.0362, 0.8187, 0.7098], ["O", 0.8269, 0.2974, 0.7165], ["Ti", 0.7083, 0.367, 0.7289], ["O", 0.9844, 0.201, 0.7247], ["O", 0.4888, 0.0097, 0.7514], ["O", 0.2606, 0.1023, 0.7591], ["O", 0.613, 0.5691, 0.8467], ["O", 0.1715, 0.4141, 0.9028], ["Ti", 0.1766, 0.4647, 0.7918], ["O", 0.6491, 0.615, 0.7163], ["Be", 0.3323, 0.4982, 0.6692], ["Be", 0.9409, 0.2804, 0.6969], ["O", 0.3738, 0.1857, 0.6612], ["O", 0.004, 0.3972, 0.7703], ["O", 0.4894, 0.5672, 0.963], ["Be", 0.4921, 0.6194, 0.7795], ["O", 0.1105, 0.7549, 0.8518], ["Ti", 0.9785, 0.54, 0.8429], ["O", 0.7342, 0.5704, 0.9612], ["Be", 0.9081, 0.4564, 0.8972], ["O", 0.5051, 0.8821, 0.7949], ["Ti", 0.8343, 0.7133, 0.6994], ["Ti", 0.7794, 0.9903, 0.6875], ["O", 0.6857, 0.6543, 0.9051], ["Be", 0.2849, 0.3528, 0.9005], ["Ti", 0.5892, 0.538, 0.9367], ["Ti", 0.0426, 0.8701, 0.8357], ["O", 0.8693, 0.459, 0.8132], ["O", 0.705, 0.8547, 0.9602], ["Be", 0.2557, 0.85, 0.8666], ["O", 0.8519, 0.0371, 0.9062], ["Be", 0.8227, 0.4478, 0.6733], ["O", 0.8996, 0.9502, 0.8128], ["Ti", 0.1342, 0.4756, 0.9393], ["O", 0.8082, 0.5123, 0.7027], ["Be", 0.1159, 0.5259, 0.6734], ["Ti", 0.043, 0.0171, 0.8905], ["Ti", 0.1421, 0.915, 0.7474], ["Ti", 0.8001, 0.1556, 0.8835], ["Ti", 0.1831, 0.3483, 0.7204], ["O", 0.5057, 0.0093, 0.9591], ["O", 0.2272, 0.394, 0.7573], ["O", 0.2955, 0.0036, 0.7121], ["Ti", 0.1636, 0.9361, 0.6818], ["O", 0.2994, 0.3917, 0.864], ["O", 0.7224, 0.2743, 0.7664], ["O", 0.6676, 0.8762, 0.6603], ["O", 0.261, 0.2364, 0.7075], ["Ti", 0.5874, 0.1439, 0.9331], ["O", 0.0578, 0.8855, 0.9115], ["Be", 0.7957, 0.4262, 0.7828], ["O", 0.2403, 0.6415, 0.7854], ["O", 0.9721, 0.4378, 0.962], ["Ti", 0.8809, 0.2436, 0.7533], ["O", 0.8014, 0.1096, 0.7853], ["O", 0.1489, 0.3237, 0.959], ["O", 0.9556, 0.8407, 0.7625], ["O", 0.6768, 0.3332, 0.6601], ["O", 0.3699, 0.5291, 0.7052], ["O", 0.0704, 0.2805, 0.8164], ["O", 0.0485, 0.5781, 0.9137], ["O", 0.6083, 0.06, 0.8973], ["Ti", 0.4348, 0.4472, 0.8354], ["O", 0.1867, 0.9605, 0.8091], ["Be", 0.2471, 0.2118, 0.6716], ["O", 0.9734, 0.4988, 0.6599], ["Ti", 0.4892, 0.9841, 0.7075], ["O", 0.7572, 0.1112, 0.8447], ["O", 0.4324, 0.3807, 0.9169], ["O", 0.2283, 0.3353, 0.6597], ["O", 0.4381, 0.1374, 0.9136], ["O", 0.8141, 0.3012, 0.9138], ["Ti", 0.3771, 0.8014, 0.7648], ["Be", 0.1583, 0.1857, 0.9482], ["Be", 0.5281, 0.2023, 0.6727], ["O", 0.2137, 0.8189, 0.7591], ["O", 0.1001, 0.0425, 0.6615], ["O", 0.8145, 0.1602, 0.9608], ["O", 0.2668, 0.6164, 0.9584], ["O", 0.8913, 0.71, 0.818], ["O", 0.9886, 0.1688, 0.8647], ["O", 0.507, 0.1273, 0.8069], ["Be", 0.6434, 0.5436, 0.7503], ["O", 0.1873, 0.8258, 0.6583], ["O", 0.1565, 0.8063, 0.9594], ["Ti", 0.8363, 0.015, 0.9462], ["O", 0.68, 0.299, 0.9591], ["Ti", 0.9043, 0.1165, 0.8223], ["Ti", 0.7664, 0.6543, 0.8714], ["Ti", 0.5991, 0.0681, 0.785], ["O", 0.5057, 0.0404, 0.6661], ["O", 0.4937, 0.5374, 0.6612], ["O", 0.1843, 0.1823, 0.9117], ["O", 0.0902, 0.4241, 0.6988]]}, "definitions": "The barrier for holes is the channel's valence edge less the insulator's, and that for electrons is the insulator's conduction edge less the channel's. By our own rule, the glass's valence edge passes over one filled level for every 20 anions, which in oxides usually puts it 0.2 to 0.7 eV under the highest, and with nitrogen can put it further. Its conduction edge passes over up to as many empty levels that are spread over fewer than ten atoms.", "run_times": ["r²SCAN and HSE06 on the channel's crystal (4 atoms): 11 s on 16 vCPUs (Intel Xeon).", "melt, quench and vibrations of the glass with PET-MAD, 6 runs (117 atoms): 2,431 to 4,009 s each on 4 vCPUs (AMD EPYC).", "r²SCAN relaxation of the glass in the DFT code, 6 runs (117 atoms): 171 to 417 s each on 16 vCPUs (AMD EPYC).", "levels of the glass in the DFT code, once with HSE06 and twice with dielectric-dependent PBE0, 6 runs (117 atoms): 434 to 1,098 s each on 16 vCPUs (AMD EPYC, Intel Xeon).", "melt and quench of the insulator on the channel with PET-MAD, 10 runs (294 atoms): 985 to 2,356 s each on 16 vCPUs (AMD EPYC, Intel Xeon).", "r²SCAN relaxation of the stack in the DFT code, 10 runs (384 atoms): 344 to 1,113 s each on 16 vCPUs (Intel Xeon)."]}